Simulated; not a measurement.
{"material": "TiAl on CdS(0001)", "family": "semiconductors under one contact", "design": {"semiconductor": "CdS", "face": "(0001)", "contact": "TiAl"}, "name": "TiAl on CdS(0001)", "semiconductor": "CdS", "semiconductor_face": "(0001)", "contact": "TiAl", "contact_structure": "L1₀", "contact_space_group": "P4/mmm", "spin": "none, so any magnetic order is left out", "terminating_element": null, "segregated_element": null, "method": "Periodic cells of alternating semiconductor and contact, each with two interfaces and its own orientation of the contact, which takes the strain. The learned potential PET-MAD chose each cell's endings and arrangement. Our DFT code then relaxed all but the semiconductor's middle in r²SCAN (PAW, 480 eV). A barrier joins r²SCAN's Fermi level to the bulk's HSE06 band edges through the electrostatic potential in that middle, with spin–orbit coupling in the valence edge. It is the named face's, and the interface energy is the mean of that face's and the opposite one's. The interface energy is against the bulk semiconductor and the strained contact, whose strain energy is the learned potential's, at the chemical potentials given, which are in the middle of any range that is left free, and against the pure element for any added atoms. That with no reservoir has each cell at the potentials that favour it least, of those that the two crystals allow. A relaxation has settled once its forces are under 0.12 eV/Å and the next step promises under 0.03 eV, or once they are under 0.35 eV/Å and two steps have gained under 0.03 eV.", "check_against_measurements": {"summary": "The calculated electron barriers were compared with 84 published values, for cleanly laid metals and a few silicides on 16 semiconductors, and their difference between two semiconductors under one contact was 0.42 eV off (root mean square), or 0.38 eV without two partly finished cases. Diamond, SiC, GaN and ZnO were then set aside, as their barriers had been 0.6 to 1.2 eV off in separate checks of changing the contact, and on the other eleven it was 0.30 eV off, against 0.58 eV for predicting none, with barriers that were 0.16 eV too low on average, and nearly 0.4 eV on ZnS, ZnTe and CdTe. The difference between two contacts on one III–V crystal was worse than predicting none, and so was that between two nitrides or other such compounds on Si or Ge. On Ge, counting a later comparison, six of the seven contacts that were calculated under 0.35 eV measure 0.49 to 0.60. The ordered alloys, InAs, GaSb, AlSb, AlP, BP, BAs, BeTe, CdSe, the polar faces of CdS, compound contacts on any of these but Si and Ge, hole barriers, interface energies and the effect of changing the face are unchecked.", "properties": {"electron barrier": {"bar": "missed, with an error in a change of 0.42 eV, against a bar of 0.40 and 1.50 for predicting no change, once two partly finished cases are counted", "least_change_taken_as_resolved": "0.45 eV"}}, "failed": {"a barrier's change between two contacts on one III–V crystal": "an error in a change of 0.22 eV, against a bar of 0.40 and 0.17 for predicting no change", "a barrier's change between two nitrides or other such compounds on Si or Ge": "an error in a change of 0.36 eV, against a bar of 0.40 and 0.26 for predicting no change"}}, "notes": ["on this polar face the barrier is rough, as the potential's slope in the semiconductor's middle is followed in a straight line to the face", "every interface is clean and at 0 K; the search lets the outer 3 to 4 Å of each crystal mix, which for a reactive metal can take up most or all of the contact, as that may be only 11 Å thick", "the search is short and can miss the lowest arrangement, and the barriers have no image lowering or band bending", "the k-mesh is shifted to leave out the zone's centre, so states at a band's very edge aren't sampled; a negative barrier means that the Fermi level lies in the band, and its size is rough", "VASP supplied the band edges' small steps from the k-mesh to the true extrema, and the spin–orbit shift", "the search could add or remove outer atoms, so the element that meets the contact needn't be the one that usually ends this face"], "caution": "Some of these results are doubtful; see the notes after them.", "electron_barrier_eV": -0.34, "hole_barrier_eV": 2.5, "hse06_band_gap_eV": 2.16, "interface_energy_J_per_m2": -0.42, "interface_energy_with_no_reservoir_J_per_m2": 0.74, "values_are": "means over the cells", "cells_without_a_result": 0, "barrier_standard_error_eV": 0.14, "barrier_standard_error_is": "from the 0.14 eV by which such a contact's cells usually scatter", "chemical_potentials_against_the_elements_eV": {"Cd": -0.81, "S": -0.81, "Ti": -0.45, "Al": -0.45}, "cells": [{"contact_face": "(001)", "contact_strains_percent": [1.0, -5.7], "area_angstrom2": 90.4, "formula": "Al36Cd41S50Ti49", "electron_barrier_eV": -0.34, "hole_barrier_eV": 2.5, "interface_energy_J_per_m2": -0.42, "rough_electron_barrier_at_the_opposite_face_eV": -0.2, "depth_of_the_deepest_atom_whose_bonding_differs_from_the_bulks_angstrom": 4.0, "k_mesh": [4, 4, 1], "largest_force_eV_per_angstrom": 0.114, "relaxation_settled": true, "thickest_mixed_layer_angstrom": 0.7, "contact_atoms": 85, "contact_atoms_over_3.6_angstrom_from_the_semiconductors": 60, "structure_from_the_learned_potential": {"lattice_angstrom": [[-8.341, 0.0, 0.0], [2.085, -10.835, 0.0], [1.396, -3.399, 39.457]], "species": ["Al", "Al", "Al", "Al", "Al", "Al", "Al", "Al", "Al", "Al", "Al", "Al", "Ti", "Ti", "Ti", "Ti", "Ti", "Ti", "Ti", "Ti", "Ti", "Ti", "Ti", "Ti", "S", "S", "S", "S", "S", "S", "S", "Cd", "Cd", "Cd", "Cd", "Cd", "S", "S", "S", "S", "S", "S", "Cd", "Cd", "Cd", "Cd", "Cd", "Cd", "S", "S", "S", "S", "S", "S", "Cd", "Cd", "Cd", "Cd", "Cd", "Cd", "S", "S", "S", "S", "S", "S", "Cd", "Cd", "Cd", "Cd", "Cd", "Cd", "S", "S", "S", "S", "S", "S", "Cd", "Cd", "Cd", "Cd", "Cd", "Cd", "S", "S", "S", "S", "S", "S", "Cd", "Cd", "Cd", "Cd", "Cd", "Cd", "S", "S", "S", "S", "S", "S", "Cd", "Cd", "Cd", "Cd", "Cd", "Cd", "Ti", "S", "S", "S", "S", "S", "S", "S", "Ti", "Ti", "Ti", "Ti", "Ti", "Ti", "Ti", "Ti", "Ti", "Ti", "Ti", "Ti", "Al", "Al", "Al", "Al", "Al", "Al", "Al", "Al", "Al", "Al", "Al", "Al", "Ti", "Ti", "Ti", "Ti", "Ti", "Ti", "Ti", "Ti", "Ti", "Ti", "Ti", "Ti", "Al", "Al", "Al", "Al", "Al", "Al", "Al", "Al", "Al", "Al", "Al", "Al", "Ti", "Ti", "Ti", "Ti", "Ti", "Ti", "Ti", "Ti", "Ti", "Ti", "Ti", "Ti"], "cartesian_positions_angstrom": [[-0.983, -4.537, -16.044], [-6.495, -4.517, -16.041], [-6.336, -1.795, -16.042], [-6.658, -7.261, -16.035], [-3.571, -1.815, -16.033], [-0.789, -1.826, -16.029], [1.499, -9.945, -16.028], [-3.72, -4.533, -16.021], [-4.067, -9.926, -16.009], [-1.309, -9.911, -15.974], [-1.118, -7.236, -15.967], [-3.853, -7.251, -15.96], [0.494, -3.202, -14.068], [-2.066, -0.478, -14.036], [0.394, -5.864, -14.024], [-5.228, -5.882, -14.02], [-5.071, -3.138, -13.96], [-7.629, -0.491, -13.926], [-4.877, -0.428, -13.917], [-2.286, -3.217, -13.91], [-5.379, -8.615, -13.873], [0.247, -8.602, -13.864], [-2.41, -5.855, -13.812], [-2.506, -8.522, -13.792], [-3.378, -1.638, -12.391], [1.318, -10.234, -12.371], [-6.592, -7.03, -12.371], [-0.744, -4.437, -12.366], [-4.04, -4.645, -12.354], [-6.637, -2.096, -12.34], [-3.932, -9.814, -12.296], [-0.889, -7.129, -11.47], [-3.793, -7.189, -11.415], [-1.268, -9.946, -11.38], [-0.02, -2.564, -10.414], [-4.338, -2.894, -10.371], [-2.005, -10.824, -9.054], [0.019, -0.161, -9.054], [-0.076, -7.252, -9.0], [-2.113, -3.539, -8.952], [-4.24, -7.31, -8.955], [-6.26, -3.557, -8.843], [-6.351, -8.567, -8.117], [-2.126, -8.455, -8.027], [-0.097, -4.952, -8.005], [-6.233, -1.059, -7.994], [-4.194, -4.985, -7.986], [-2.056, -1.115, -7.975], [-6.256, -8.427, -5.5], [0.0, -4.816, -5.5], [-2.085, -8.427, -5.5], [-4.17, -4.816, -5.5], [-6.256, -1.204, -5.5], [-2.085, -1.204, -5.5], [-4.17, -7.223, -4.666], [-6.256, -3.612, -4.666], [0.0, -7.223, -4.666], [-2.085, -3.612, -4.666], [-2.085, -10.835, -4.666], [0.0, 0.0, -4.666], [-4.17, -7.223, -2.112], [-6.256, -3.612, -2.112], [0.0, -7.223, -2.112], [-2.085, -3.612, -2.112], [-2.085, -10.835, -2.112], [0.0, 0.0, -2.112], [-6.256, -8.427, -1.277], [0.0, -4.816, -1.277], [-2.085, -8.427, -1.277], [-4.17, -4.816, -1.277], [-6.256, -1.204, -1.277], [-2.085, -1.204, -1.277], [-6.256, -8.427, 1.277], [0.0, -4.816, 1.277], [-2.085, -8.427, 1.277], [-4.17, -4.816, 1.277], [-6.256, -1.204, 1.277], [-2.085, -1.204, 1.277], [-4.17, -7.223, 2.112], [-6.256, -3.612, 2.112], [0.0, -7.223, 2.112], [-2.085, -3.612, 2.112], [-2.085, -10.835, 2.112], [0.0, 0.0, 2.112], [-4.17, -7.223, 4.666], [-6.256, -3.612, 4.666], [0.0, -7.223, 4.666], [-2.085, -3.612, 4.666], [-2.085, -10.835, 4.666], [0.0, 0.0, 4.666], [-6.256, -8.427, 5.5], [0.0, -4.816, 5.5], [-2.085, -8.427, 5.5], [-4.17, -4.816, 5.5], [-6.256, -1.204, 5.5], [-2.085, -1.204, 5.5], [-6.332, -8.474, 8.012], [-6.215, -1.139, 8.025], [-2.002, -8.433, 8.052], [-2.047, -1.158, 8.057], [-0.018, -4.818, 8.156], [-4.129, -4.866, 8.272], [-6.299, -3.512, 8.682], [-4.17, -7.472, 8.673], [-2.033, -10.839, 8.912], [-6.23, -10.835, 8.928], [0.022, -7.217, 9.011], [-1.984, -3.473, 9.062], [-4.494, -5.199, 10.807], [-5.219, -2.978, 11.198], [-4.756, -7.536, 11.291], [-5.544, -10.774, 11.398], [-2.273, -10.516, 11.428], [-2.192, -5.43, 11.431], [0.27, -7.91, 11.467], [-1.852, -2.311, 11.473], [-6.009, -1.23, 12.804], [-3.866, -9.284, 12.848], [-6.409, -6.6, 12.917], [-3.452, -3.807, 12.922], [1.703, -9.255, 12.962], [-0.724, -3.873, 12.995], [-3.24, -1.09, 13.034], [-6.272, -3.988, 13.047], [-1.044, -9.234, 13.058], [-0.486, -1.145, 13.066], [-0.864, -6.556, 13.093], [-3.597, -6.534, 13.128], [-5.255, -10.639, 15.034], [-7.519, -2.513, 15.032], [-4.77, -2.498, 15.04], [-2.541, -10.63, 15.047], [-5.12, -7.944, 15.06], [0.286, -10.612, 15.064], [0.626, -5.231, 15.071], [-2.354, -7.939, 15.077], [-1.983, -2.504, 15.081], [0.464, -7.922, 15.1], [-4.945, -5.216, 15.094], [-2.164, -5.182, 15.114], [-3.461, -3.851, 17.18], [-3.289, -1.152, 17.145], [-1.034, -9.281, 17.151], [-0.848, -6.565, 17.164], [-0.682, -3.853, 17.162], [-0.49, -1.149, 17.135], [1.76, -9.279, 17.166], [-6.418, -6.578, 17.188], [-6.242, -3.859, 17.14], [-6.06, -1.152, 17.174], [-3.814, -9.294, 17.173], [-3.644, -6.575, 17.144], [-4.94, -5.216, 19.25], [-4.761, -2.504, 19.25], [-2.498, -10.634, 19.254], [-2.336, -7.924, 19.246], [-2.161, -5.212, 19.249], [-1.977, -2.501, 19.252], [0.283, -10.638, 19.246], [0.45, -7.93, 19.254], [0.618, -5.211, 19.255], [-7.545, -2.506, 19.249], [-5.282, -10.636, 19.26], [-5.108, -7.93, 19.263], [-3.464, -3.848, 21.337], [-3.273, -1.145, 21.349], [-1.024, -9.287, 21.33], [-0.867, -6.578, 21.324], [-0.685, -3.86, 21.363], [-0.501, -1.156, 21.348], [1.749, -9.292, 21.358], [-6.423, -6.569, 21.348], [-6.24, -3.856, 21.331], [-6.053, -1.158, 21.341], [-3.793, -9.285, 21.365], [-3.635, -6.564, 21.339]]}, "structure_relaxed_in_r2scan": {"lattice_angstrom": [[-8.341, 0.0, 0.0], [2.085, -10.835, 0.0], [1.396, -3.39, 39.413]], "species": ["Al", "Al", "Al", "Al", "Al", "Al", "Al", "Al", "Al", "Al", "Al", "Al", "Ti", "Ti", "Ti", "Ti", "Ti", "Ti", "Ti", "Ti", "Ti", "Ti", "Ti", "Ti", "S", "S", "S", "S", "S", "S", "S", "Cd", "Cd", "Cd", "Cd", "Cd", "S", "S", "S", "S", "S", "S", "Cd", "Cd", "Cd", "Cd", "Cd", "Cd", "S", "S", "S", "S", "S", "S", "Cd", "Cd", "Cd", "Cd", "Cd", "Cd", "S", "S", "S", "S", "S", "S", "Cd", "Cd", "Cd", "Cd", "Cd", "Cd", "S", "S", "S", "S", "S", "S", "Cd", "Cd", "Cd", "Cd", "Cd", "Cd", "S", "S", "S", "S", "S", "S", "Cd", "Cd", "Cd", "Cd", "Cd", "Cd", "S", "S", "S", "S", "S", "S", "Cd", "Cd", "Cd", "Cd", "Cd", "Cd", "Ti", "S", "S", "S", "S", "S", "S", "S", "Ti", "Ti", "Ti", "Ti", "Ti", "Ti", "Ti", "Ti", "Ti", "Ti", "Ti", "Ti", "Al", "Al", "Al", "Al", "Al", "Al", "Al", "Al", "Al", "Al", "Al", "Al", "Ti", "Ti", "Ti", "Ti", "Ti", "Ti", "Ti", "Ti", "Ti", "Ti", "Ti", "Ti", "Al", "Al", "Al", "Al", "Al", "Al", "Al", "Al", "Al", "Al", "Al", "Al", "Ti", "Ti", "Ti", "Ti", "Ti", "Ti", "Ti", "Ti", "Ti", "Ti", "Ti", "Ti"], "cartesian_positions_angstrom": [[-0.985, -4.544, -16.051], [-6.49, -4.538, -16.04], [-6.335, -1.798, -16.045], [-6.643, -7.274, -16.027], [-3.569, -1.81, -16.034], [-0.79, -1.82, -16.029], [1.506, -9.947, -16.022], [-3.723, -4.544, -16.03], [-4.065, -9.934, -16.015], [-1.3, -9.913, -15.987], [-1.104, -7.242, -15.979], [-3.852, -7.261, -15.965], [0.487, -3.222, -14.115], [-2.059, -0.469, -14.047], [0.383, -5.869, -14.055], [-5.214, -5.892, -14.04], [-5.089, -3.122, -13.985], [-7.587, -0.505, -13.946], [-4.85, -0.423, -13.943], [-2.319, -3.227, -13.942], [-5.358, -8.634, -13.87], [0.268, -8.604, -13.864], [-2.403, -5.854, -13.827], [-2.471, -8.521, -13.806], [-3.349, -1.627, -12.37], [1.387, -10.245, -12.378], [-6.597, -7.026, -12.353], [-0.761, -4.406, -12.368], [-4.032, -4.61, -12.376], [-6.665, -2.129, -12.337], [-3.924, -9.871, -12.308], [-0.91, -7.105, -11.492], [-3.825, -7.208, -11.499], [-1.247, -9.917, -11.456], [-0.075, -2.542, -10.483], [-4.4, -2.903, -10.425], [-2.012, -10.823, -9.054], [0.0, -0.148, -9.024], [-0.092, -7.227, -8.992], [-2.133, -3.531, -8.938], [-4.234, -7.305, -8.967], [-6.25, -3.565, -8.789], [-6.354, -8.547, -8.156], [-2.128, -8.452, -8.045], [-0.088, -4.905, -8.033], [-6.236, -1.067, -8.02], [-4.174, -4.974, -8.002], [-2.079, -1.122, -7.992], [-6.256, -8.427, -5.5], [0.0, -4.816, -5.5], [-2.085, -8.427, -5.5], [-4.17, -4.816, -5.5], [-6.256, -1.204, -5.5], [-2.085, -1.204, -5.5], [-4.17, -7.223, -4.666], [-6.256, -3.612, -4.666], [0.0, -7.223, -4.666], [-2.085, -3.612, -4.666], [-2.085, -10.835, -4.666], [0.0, 0.0, -4.666], [-4.17, -7.223, -2.112], [-6.256, -3.612, -2.112], [0.0, -7.223, -2.112], [-2.085, -3.612, -2.112], [-2.085, -10.835, -2.112], [0.0, 0.0, -2.112], [-6.256, -8.427, -1.277], [0.0, -4.816, -1.277], [-2.085, -8.427, -1.277], [-4.17, -4.816, -1.277], [-6.256, -1.204, -1.277], [-2.085, -1.204, -1.277], [-6.256, -8.427, 1.277], [0.0, -4.816, 1.277], [-2.085, -8.427, 1.277], [-4.17, -4.816, 1.277], [-6.256, -1.204, 1.277], [-2.085, -1.204, 1.277], [-4.17, -7.223, 2.112], [-6.256, -3.612, 2.112], [0.0, -7.223, 2.112], [-2.085, -3.612, 2.112], [-2.085, -10.835, 2.112], [0.0, 0.0, 2.112], [-4.17, -7.223, 4.666], [-6.256, -3.612, 4.666], [0.0, -7.223, 4.666], [-2.085, -3.612, 4.666], [-2.085, -10.835, 4.666], [0.0, 0.0, 4.666], [-6.256, -8.427, 5.5], [0.0, -4.816, 5.5], [-2.085, -8.427, 5.5], [-4.17, -4.816, 5.5], [-6.256, -1.204, 5.5], [-2.085, -1.204, 5.5], [-6.344, -8.482, 8.0], [-6.227, -1.156, 8.014], [-2.011, -8.444, 8.033], [-2.066, -1.194, 8.043], [-0.036, -4.814, 8.128], [-4.165, -4.884, 8.239], [-6.333, -3.521, 8.785], [-4.178, -7.49, 8.721], [-2.041, -10.852, 8.927], [-6.255, -10.853, 8.939], [0.006, -7.21, 9.015], [-2.036, -3.525, 9.098], [-4.482, -5.216, 10.803], [-5.208, -2.974, 11.199], [-4.76, -7.554, 11.308], [-5.534, -10.783, 11.387], [-2.271, -10.5, 11.426], [-2.189, -5.446, 11.417], [0.275, -7.922, 11.443], [-1.817, -2.308, 11.466], [-5.984, -1.241, 12.837], [-3.887, -9.267, 12.884], [-6.379, -6.615, 12.957], [-3.462, -3.792, 12.944], [1.718, -9.252, 12.977], [-0.729, -3.87, 13.026], [-3.248, -1.102, 13.053], [-6.27, -3.988, 13.064], [-1.043, -9.215, 13.089], [-0.455, -1.154, 13.092], [-0.839, -6.536, 13.101], [-3.589, -6.502, 13.157], [-5.252, -10.64, 15.048], [-7.513, -2.523, 15.047], [-4.757, -2.494, 15.06], [-2.53, -10.623, 15.059], [-5.11, -7.939, 15.075], [0.291, -10.618, 15.063], [0.623, -5.229, 15.086], [-2.344, -7.921, 15.079], [-1.977, -2.5, 15.091], [0.464, -7.925, 15.107], [-4.944, -5.21, 15.106], [-2.153, -5.175, 15.123], [-3.463, -3.844, 17.186], [-3.28, -1.142, 17.134], [-1.026, -9.269, 17.141], [-0.843, -6.561, 17.164], [-0.687, -3.85, 17.15], [-0.483, -1.147, 17.133], [1.764, -9.282, 17.152], [-6.418, -6.578, 17.171], [-6.242, -3.86, 17.128], [-6.054, -1.152, 17.172], [-3.806, -9.286, 17.152], [-3.638, -6.567, 17.124], [-4.939, -5.218, 19.236], [-4.764, -2.502, 19.238], [-2.49, -10.628, 19.232], [-2.334, -7.918, 19.238], [-2.161, -5.209, 19.24], [-1.971, -2.496, 19.236], [0.288, -10.633, 19.227], [0.459, -7.927, 19.242], [0.62, -5.21, 19.245], [-7.545, -2.506, 19.234], [-5.276, -10.633, 19.238], [-5.105, -7.929, 19.248], [-3.47, -3.84, 21.308], [-3.267, -1.138, 21.33], [-1.012, -9.288, 21.299], [-0.867, -6.572, 21.31], [-0.685, -3.851, 21.341], [-0.5, -1.151, 21.321], [1.759, -9.292, 21.339], [-6.419, -6.567, 21.337], [-6.248, -3.859, 21.312], [-6.049, -1.157, 21.309], [-3.782, -9.288, 21.34], [-3.638, -6.561, 21.328]]}}], "notes_on_the_results": {"notes": ["in cell 1 the two interfaces together are rich in the semiconductor's anions, as the search could choose among a face's endings and add atoms; a real contact with fewer to draw on could have another barrier", "at electron barriers under 0.18 eV the Fermi level is inside r²SCAN's own conduction band, whose electrons may hold the barrier up", "a negative interface energy may mean that the two crystals gain by reacting, or may come from where a free chemical potential was put in its range. The barrier is that of the arrangements found, and another search could give a different one", "the search could add or remove atoms at the chemical potentials given, as if from a reservoir, and the interface energy includes what that gained; had the two crystals been their only source, with pure elements left over, the same cells would give 0.74 J/m², or less if those elements reacted in turn", "the calculated gap is 0.2 to 0.4 eV narrower than the measured one"]}, "run_times": ["structure search with the learned potential PET-MAD, 5 runs (160 to 199 atoms): 891 to 1,341 s each on 16 vCPUs (AMD EPYC).", "r²SCAN relaxation in our DFT code (176 atoms): 315 s on 16 vCPUs (Intel Xeon).", "r²SCAN single point in our DFT code (176 atoms): 462 s on 60 vCPUs (AMD EPYC)."]}